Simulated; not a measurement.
{"formula": "ZnAs2", "space_group": "P2_1/c", "property": "point defect", "of": {"defect": "N on As's site", "site": ["As", "4e", 0.067, 0.7442, 0.8924]}, "method": {"name": "r²SCAN supercell at one k-point, searched from several starting structures in PBEsol, corrected for its size, and set against HSE06's band edges", "program": "VASP 6.6.1, with our DFT code for the band edges and the permittivity, and pydefect 0.10.1 for the correction", "known_error": "This sort of defect wasn't checked systematically, but donors' levels deeper than 0.1 eV were 0.4 eV from measured ones on average, and anion vacancies' 0.6 eV; formation energies were 0.5 eV off for Schottky and Frenkel pairs, nearly all in halides, and a like calculation of neutral oxygen vacancies was 0.8 eV off."}, "notes": ["N₂ is taken as no richer than at 1000 K and 1 bar, and all else is at 0 K."], "caution": "Some of these results are doubtful; see the notes after them.", "values": {"host_band_gap_eV": 0.91, "stable_charges": [0], "transition_levels": [], "formation_energy_with_fermi_level_at_valence_band_top_eV": {"+2": 2.73, "+1": 2.24, "0": 2.01, "-2": 4.59}, "formation_energy_with_fermi_level_in_mid_gap_eV": 2.01, "growth_for_these_energies": {"favours_the_defect": "most", "chemical_potentials_from_elements_at_0_K_eV": {"N": -1.03, "As": -0.23}, "in_equilibrium_with": ["N₂ gas at 1000 K and 1 bar", "solid Zn₃As₂ from the Materials Project"]}}, "structure": {"cell": {"a": 9.274, "b": 7.69, "c": 8.015, "beta": 102.48}, "sites": [["Zn", "4e", 0.0817, 0.2493, 0.3946], ["Zn", "4e", 0.3888, 0.6002, 0.2232], ["As", "4e", 0.067, 0.7442, 0.8924], ["As", "4e", 0.2377, 0.5127, 0.4329], ["As", "4e", 0.2434, 0.5082, 0.9364], ["As", "4e", 0.3852, 0.5759, 0.7194]], "relaxed_in": "r²SCAN", "starting_structure": "a measured one from the Crystallography Open Database"}, "ground_state": {"method": "r²SCAN", "program": "our DFT code", "energy_above_hull_meV_per_atom": 0, "magnetic_order": "none"}, "notes_on_the_results": {"notes": ["Charges from +2 to −2 were calculated, in a supercell of 48 atoms whose images lie 10.9 Å apart. There, at one mean-value k-point, away from Γ, VASP relaxed 17 defect structures with PBEsol, and then, with r²SCAN, the best at each charge that the defect held. A relaxation stops, often at its first step in the second functional, once it is predicted to gain under 4 meV more in the first or 8 meV in the second, and that gain is counted. One that runs out of steps may have up to 50 meV left. The size correction (after Kumagai and Oba) uses a static permittivity of 11.2 to 12.5 by axis, from our DFT code's perturbation theory with r²SCAN. That functional gives this crystal a direct gap of only 0.52 eV, so the permittivity is a rough one, from a coarse k-mesh that avoids the points of high symmetry. Of three sites it is on the one that is lowest at a charge of 0, by 0.59 and 0.77 eV in PBEsol. Its other charges were started only there, and on another site its levels may differ. Of the four sites that As has, only three were calculated.", "Aligned by the mean electrostatic potential, HSE06's valence-band top lies 0.19 eV below r²SCAN's, and its conduction-band bottom 0.22 eV above r²SCAN's, whose gap is 0.51 eV with the supercell's settings. Unless it is said below, a deep level stays put while those edges move, so its depth changes by that edge's shift.", "The defect is neutral at every Fermi level, with no level in the gap. No positive state was found to be stable in the gap (though the crossing (+1/0) lies only 0.23 eV inside the valence band). No negative state was found to be stable in the gap (though the crossing (0/−2) lies only 0.38 eV inside the conduction band).", "At a charge of 0, it has 2 As at 1.98 Å and 2 Zn at 2.07 Å, where As had 2 Zn at 2.41 Å and 2 As at 2.42 Å.", "At a charge of −2 it or the atoms near it can rearrange, but the best such structure that was found misses being stable by 0.76 eV where it comes nearest: it has 1 As at 1.84 Å and 2 Zn at 1.92 Å, where As had 2 Zn at 2.41 Å and 2 As at 2.42 Å, and lies 0.4 Å off the site, and one As atom has moved 1.1 Å away from the defect's site.", "At a charge of +2 and +1, where it isn't stable, the last carriers may be the band's own, which only so small a cell holds near the defect. An electron that might trap itself beside it wasn't sought. Only the nearest neighbours are listed, so longer bonds may be left out.", "The remaining notes are on the crystal's structure and ground state.", "At its size, the gap in r²SCAN is typically 20 to 40% too narrow, by our tests, and can be under half the real one."]}, "run_times": {"this_property": ["Our DFT code, r²SCAN single point (24 atoms, 3×3×3 k-mesh): 22 s on 4 vCPUs (AMD EPYC).", "Our DFT code, HSE06 single point with band energies (24 atoms, 30 k-points, bands at 2 k-points): 3.9 min on 32 vCPUs (AMD EPYC).", "Our DFT code, r²SCAN single point with band energies (24 atoms, 36 k-points, bands at 4 k-points): 10 s on 16 vCPUs (AMD EPYC).", "Our DFT code, r²SCAN DFPT permittivity and Born charges with their ground state (24 atoms, 18 k-points): 9.9 min on 16 vCPUs (AMD EPYC).", "Our DFT code, r²SCAN DFPT Γ-point phonons with their ground state (24 atoms, 18 k-points): 60 min on 16 vCPUs (AMD EPYC).", "pydefect, finite-size charge corrections, 16 runs: 1 to 3 s each on 4 vCPUs (AMD EPYC), summing to 34 s.", "Its runs, timed or not, include those on the perfect crystal, and any on an element, but not those behind its hull of competing phases."]}}